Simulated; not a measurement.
{"formula": "AlVO4", "space_group": "C2/m", "property": "point defect", "of": {"defect": "Al vacancy"}, "method": {"name": "HSE06 supercell at one k-point, with the atoms held where r²SCAN left them after a search in PBEsol, and corrected for its size", "program": "VASP 6.6.1, with our DFT code for the band gap and the permittivities, and pydefect 0.10.1 for the correction"}, "notes": ["Charges from +3 to −3 were calculated, in a supercell of 96 atoms whose images lie 9.6 Å apart. There, at one mean-value k-point, away from Γ, VASP relaxed 57 defect structures with PBEsol, and then, with r²SCAN, the best at each charge that the defect held. A relaxation stops, often at its first step in the second functional, once it is predicted to gain under 4 meV more in the first or 8 meV in the second, and that gain is counted. One that runs out of steps may have up to 50 meV left. The size correction (after Kumagai and Oba) uses a static permittivity of 11 to 32 by axis.", "At a charge of −1 or above, the vacancy's holes can bond the anions around it in many ways. So further starting structures brought those anions together, or moved one towards the empty site. The most promising new structures, if any, were also relaxed in r²SCAN, and count where it finds them clearly lower. A still lower one isn't ruled out.", "Only the nearest neighbours are listed, so longer bonds may be left out.", "In such a compound of V, HSE06's gap may be too wide as well as too narrow, and the levels' depths err with it.", "The remaining notes are on the crystal's structure and ground state.", "In our tests on thirteen oxides of pentavalent V, the gap in r²SCAN was from 13% narrower than the measured one to 30% wider, and more often wider."], "caution": "Some of these results are doubtful; see the notes after them.", "structure": {"cell": {"a": 11.665, "b": 3.601, "c": 6.372, "beta": 107.87}, "sites": [["Al", "4i", 0.2053, 0, 0.3179], ["V", "4i", 0.1012, 0, 0.7386], ["O", "4i", 0.0515, 0, 0.3465], ["O", "4i", 0.1405, 0, 0.0088], ["O", "4i", 0.2616, 0, 0.6476], ["O", "4i", 0.3667, 0, 0.3027]], "relaxed_in": "r²SCAN", "starting_structure": "a calculated one from the Alexandria database"}, "values": {"host_band_gap_eV": 3.87, "stable_charges": [3, 2, 1, -3], "further_charges_may_be_stable": true, "transition_levels": [{"charges": "+3/+2", "above_valence_band_eV": null, "below_conduction_band_eV": null}, {"charges": "+2/+1", "above_valence_band_eV": null, "below_conduction_band_eV": null}, {"charges": "+1/-3", "above_valence_band_eV": 1.69, "below_conduction_band_eV": 2.18}]}, "ground_state": {"method": "r²SCAN", "program": "our DFT code", "energy_above_hull_meV_per_atom": 11, "magnetic_order": "none"}, "notes_on_the_results": {"notes": ["VASP then ran HSE06 on eight of the defect's structures and on the perfect cell, with the atoms held. Those are the states that were stable in r²SCAN or might become so, and the hybrid hasn't tested any other charge. The valence-band top is the perfect cell's highest level, moved by r²SCAN's step from its k-point to the true top, and the gap of 3.9 eV is HSE06's by our DFT code.", "A hybrid can put a charge's structures and spins in another order than r²SCAN does, and tends to favour bonds between anions. So any other one that r²SCAN had relaxed was to be repeated too, if by r²SCAN's differences of energy it would come within 0.2 eV of being stable in HSE06, or within 0.8 eV where it has more such bonds than r²SCAN's choice. That added one run, at a charge of +1. For the charge of +1, a state with one more such bond and no unpaired electron lies 0.04 eV below the first one that HSE06 ran, and takes its place. r²SCAN had put it 0.27 eV above its own choice.", "As the Fermi level rises through the gap, the defect's charge goes from +3 to +2, then +1, then −3. (+1/−3) lies 1.69 eV above the valence-band top and 2.18 eV below the conduction-band bottom. It takes more than one electron at once (negative U), and there the charge 0 lies 0.12 eV higher, −1 lies 0.09 eV higher and −2 lies 0.19 eV higher.", "At a charge of −3, its 6 nearest O (at first 1.84 to 2.00 Å away) move by up to 0.3 Å outwards. At a charge of +1, one O atom nearby moves 1.6 Å, into the empty site, and then has 2 O at 1.47 Å. At a charge of +2, with one unpaired electron and 70% of the atoms' spin on two O, one O atom nearby moves 1.7 Å, and then has 2 O at 1.35 to 1.37 Å. At a charge of +3, one O atom nearby moves 1.7 Å, and then has 2 O at 1.42 to 1.47 Å, and 5 atoms have between them formed 3 O–O bonds of 1.42 to 1.47 Å.", "At a charge of 0, HSE06 leaves a force of 2.9 eV/Å, net of any in the perfect cell, on an atom of a localised state that misses being stable by 0.12 eV, so that state might gain up to some tenths of an eV by relaxing.", "The study in r²SCAN has these doubts, which the hybrid hasn't tested. With the Fermi level at the valence-band top, V on Al's site and a distant vacancy of V together may cost less, so there this vacancy may turn into such a pair.", "At one or more charges, the potentials at the distant atoms, on which the correction for the supercell's size is aligned, disagree among themselves. So that correction is unusually uncertain there, and the values that it's likeliest to spoil aren't given.", "The remaining notes are on the crystal's structure and ground state.", "The crystal lies 11 meV per atom above another structure of this formula, one from the Materials Project in space group P-1."], "on_the_method": {"known_error": "This sort of defect wasn't checked systematically, but donors' levels deeper than 0.1 eV were 0.3 eV from measured ones on average, and anion vacancies' 0.5 eV."}}, "run_times": {"this_property": ["Our DFT code, r²SCAN single point (12 atoms, 80 k-points): 7 s on 4 vCPUs (Intel Xeon).", "Our DFT code, HSE06 single point with band energies (12 atoms, 80 k-points, bands at 8 k-points): 76 s on 16 vCPUs (Intel Xeon).", "Our DFT code, r²SCAN single point with band energies (12 atoms, 196 k-points, bands at 4 k-points): 13 s on 4 vCPUs (Intel Xeon).", "Our DFT code, r²SCAN DFPT Γ-point phonons, permittivity and Born charges with their ground state (12 atoms, 120 k-points, further k-points of its own for the field's response): 20 s on 16 vCPUs (AMD EPYC).", "pydefect, finite-size charge corrections, 77 runs: 2 to 5 s each on 4 vCPUs, summing to 4.0 min.", "Its runs, timed or not, include those on the perfect crystal, and the semilocal search for the defect's structures."]}}